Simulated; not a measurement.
{"formula": "Ca8CuZn2", "space_group": "C2/m", "property": "relaxed structure and formation energy", "method": {"name": "r²SCAN", "program": "dft", "known_error": "On alloys and other crystals with few anions or none in our tests, it missed measured formation enthalpies by 0.05 eV per atom and volumes by 1.5% on average. Its competing phases and elements may have used any of our builds. Put on one zero, their energies agreed within 0.13 meV per atom in nine of ten, but about one magnetic run in fifty ended in another state."}, "notes": ["A learned potential took the relaxation's first steps, and DFT finished it. No distortion of lower symmetry was looked for, except any that an order of spins or orbitals brings, so the crystal may be unstable against one.", "The hull is built from a list of measured and predicted phases of these elements, in the same method. Most of those were relaxed by a learned potential and then loosely by DFT, which in a few left the potential's cell as it was.", "In our tests the cohesive energies of 22 transition metals missed by 0.4 eV per atom on average, and a compound carries its elements' errors in proportion.", "The states at the Fermi level are averaged over about 0.1 eV.", "A label such as Ca1 counts that element's sites, in the structure's order.", "The formation energy is relative to fcc Ca, fcc Cu and hcp Zn.", "Our list of phases has no other structure of this formula, so none was compared."], "caution": "Some of these results are doubtful; see the notes after them.", "values": {"formation_energy_eV_per_atom": -0.064, "energy_above_hull_meV_per_atom": 53, "cohesive_energy_eV_per_atom": 2.2, "band_gap_eV": 0.0, "states_at_fermi_level_per_eV_per_atom": 0.8, "unenhanced_sommerfeld_coefficient_mJ_per_K2_per_mol_of_atoms": 1.88, "density_g_per_cm3": 2.47, "volume_Å3_per_atom": 31.44, "magnetic_order": "antiferromagnetic", "kind_of_order_is_decided_in_this_method": true, "net_moment_μB_per_formula_unit": 0.0, "dimensions_of_bonding": 3, "is_polar": false, "nearest_neighbours_Å": {"Ca–Zn": 3.05, "Ca–Cu": 3.16}, "neighbours": {"Ca1": "1 Cu at 3.18 Å, 2 Zn at 3.47 Å and 10 Ca at 3.62 to 4.08 Å", "Ca2": "3 Zn (1 at 3.10 and 2 at 3.30 Å), 1 Cu at 3.16 Å and 9 Ca at 3.59 to 4.10 Å", "Ca3": "3 Zn (1 at 3.05 and 2 at 3.38 Å) and 8 Ca at 3.59 to 3.77 Å", "Ca4": "1 Zn at 3.09 Å, 2 Cu at 3.17 Å and 8 Ca (5 at 3.52 to 3.62 and 3 at 4.08 to 4.10 Å)", "Cu": "8 Ca (2 at 3.16, 4 at 3.17 and 2 at 3.18 Å) [cube]", "Zn": "9 Ca at 3.05 to 3.47 Å"}, "lowest_mixture_of_other_formulas": [{"formula": "Ca2Zn", "space_group": "I4/mmm", "share_of_atoms": 0.545, "formation_energy_eV_per_atom": -0.171, "structure_is_by_analogy": true}, {"formula": "Ca2Cu", "space_group": "Pnma", "share_of_atoms": 0.273, "formation_energy_eV_per_atom": -0.084, "structure_is_from": "the Materials Project"}, {"formula": "Ca", "share_of_atoms": 0.182}], "energy_above_that_mixture_meV_per_atom": 53}, "structure": {"cell": {"a": 18.809, "b": 5.283, "c": 7.266, "beta": 106.65}, "sites": [["Ca", "4i", 0.0933, 0, 0.4399], ["Ca", "4i", 0.1638, 0, 0.9674], ["Ca", "4i", 0.2928, 0, 0.6832], ["Ca", "4i", 0.468, 0, 0.2053], ["Cu", "2a", 0, 0, 0], ["Zn", "4i", 0.3148, 0, 0.2837]], "relaxed_in": "r²SCAN", "before_relaxation": {"source": "a calculated one from the Alexandria database", "space_group": "C2/m", "cell": {"a": 18.877, "b": 5.29, "c": 7.284, "beta": 106.59}, "sites": [["Ca", "4i", 0.0933, 0, 0.4418], ["Ca", "4i", 0.1625, 0, 0.9681], ["Ca", "4i", 0.2926, 0, 0.684], ["Ca", "4i", 0.4696, 0, 0.2073], ["Cu", "2a", 0, 0, 0], ["Zn", "4i", 0.315, 0, 0.2819]]}}, "notes_on_the_results": {"notes": ["Only some starts reach its moments, and DFT often gives such a metal moments that the real one lacks, so this one's may not be real."]}, "run_times": {"relaxation_and_ground_state": ["The learned potential PET-MAD, first guess at the structure, which DFT may not use (11 atoms): 9 s on 4 vCPUs (Intel Xeon).", "r²SCAN single point, 2 runs (11 atoms): 13 s (120 k-points, light settings) and 43 s (36 k-points, spin-polarised) on 4 vCPUs (AMD EPYC).", "r²SCAN single point, 13 runs: from 13 s (11 atoms, 240 k-points) to 2.1 min (22 atoms, 144 k-points, spin-polarised) on 16 vCPUs, summing to 10 min.", "r²SCAN relaxation (11 atoms, 135 k-points, spin-polarised, 4 steps): 36 s on 16 vCPUs (AMD EPYC).", "r²SCAN single point with band energies (22 atoms, 144 k-points, bands at 132 k-points, spin-polarised): 2.8 min on 16 vCPUs (AMD EPYC).", "Together these used 3.7 vCPU-hours."]}}